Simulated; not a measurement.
{"formula": "Cs3AuCl", "space_group": "P2_1/m", "property": "Bader charges", "method": {"name": "r²SCAN+rVV10, with Bader's analysis of the density", "program": "our DFT code", "known_error": "In our tests on over 100 crystals, our DFT code's and VASP's mean charges of an element differed by 0.01 e in the median, and by about 0.3 e at most, in perchlorates, where our DFT code's match a calculation with all the electrons."}, "notes": ["Sites are numbered by element in the order of the structure's list, and are given only where an element's atoms differ by 0.05 e or more.", "A Bader charge is not an oxidation state: in a salt it's usually smaller, and in an alloy it also counts how the atoms share the space.", "Our own script averages the atoms' charges, and gives any maximum of the density on a bond between two like atoms of a non-metal or metalloid to those atoms.", "Electrons between the atoms, as in an electride, count as an atom's unless the density has a maximum there.", "The values leave out spin–orbit coupling.", "The remaining notes are on the crystal's structure and ground state.", "r²SCAN+rVV10 can give a metal moments that are too large, or that the real one lacks, and can choose the wrong order."], "caution": "The crystal's structure or ground state is in some doubt; see the notes after the results.", "structure": {"cell": {"a": 8.583, "b": 4.856, "c": 13.306, "beta": 102.98}, "sites": [["Cs", "2e", 0.0194, 0.25, 0.3437], ["Cs", "2e", 0.2624, 0.25, 0.9939], ["Cs", "2e", 0.4672, 0.25, 0.6552], ["Au", "2e", 0.6352, 0.25, 0.1734], ["Cl", "2e", 0.7559, 0.25, 0.5068]], "relaxed_in": "r²SCAN+rVV10", "starting_structure": "a calculated one from the Alexandria database"}, "values": {"mean_charges_e": {"Cs": 0.65, "Au": -0.95, "Cl": -0.87}, "charges_of_unlike_sites_e": {"Cs1": 0.69, "Cs2": 0.49, "Cs3": 0.76}, "mean_basin_volumes_Å3": {"Cs": 53.7, "Au": 54.2, "Cl": 40.2}, "electrons_outside_the_atoms_per_formula_unit": 0.12}, "ground_state": {"method": "r²SCAN+rVV10", "program": "our DFT code", "energy_above_hull_meV_per_atom": 80, "magnetic_order": "ferromagnetic", "kind_of_order_is_decided_in_this_method": false}, "notes_on_the_results": {"notes": ["The density has maxima away from the nuclei, whose 0.12 electrons per formula unit belong to no atom.", "The basins leave out 5% of the cell, where the density is under 0.001 electrons per bohr³ or belongs to no atom.", "The remaining notes are on the crystal's structure and ground state.", "The magnetic order is undecided, since a rougher run with opposed spins, which are slight within the atomic spheres, ended near or below parallel spins and wasn't followed up."]}, "run_times": {"this_property": ["Our DFT code, r²SCAN+rVV10 single point with Bader charges, 2 runs (10 atoms, 168 k-points, spin-polarised): 59 s to 2.6 min each on 16 vCPUs."]}}